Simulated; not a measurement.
{"formula": "ScIr2Si2", "space_group": "I4/mmm", "property": "optical response and colour of a metal", "method": {"name": "r²SCAN", "program": "dft", "known_error": "In our tests on 21 metals, its reflectance near 633 nm missed the measured one by 4 percentage points in the median, but by 19 to 28 in copper, TiN and AuAl₂, and in an earlier test by 38 in VN."}, "notes": ["The spectrum is that of independent particles, without local fields or spin–orbit coupling. The free electrons' damping isn't calculated, but taken as 0.1 eV. The transitions between bands are smeared by 0.1 eV, and their lifetimes, which would smooth peaks and dips, are left out.", "A reflectance is a flat surface's at normal incidence, and the colour is that of its mirror reflection in daylight. They and ε are means over polarisations. The film is free-standing and has that mean ε, and the sunlight is AM1.5G. The sphere is far smaller than the wavelength, and a value for a range is a mean over photon energy.", "The lowest plasmon is taken as the first energy at which ε₁ rises through zero with an ε₂ under 2, or under 5 if that zero is sharp. The strongest peak of energy loss can lie far higher. Over 8 eV ε₁ often grazes zero, so the plasmon can be many eV wide, and another zero could have counted. Its energy hasn't been tested against measurement."], "structure": {"cell": {"a": 4.008, "c": 9.717}, "sites": [["Sc", "2a", 0, 0, 0], ["Ir", "4d", 0, 0.5, 0.25], ["Si", "4e", 0, 0, 0.3805]], "relaxed_in": "r²SCAN", "starting_structure": "a calculated one, made by putting other elements into a structure from the Materials Project or the Crystallography Open Database and relaxing it with the learned potential PET-OMat"}, "values": {"unscreened_plasma_energy_of_free_electrons_eV": 4.51, "least_unscreened_plasma_energy_over_polarisations_eV": 3.94, "polarisation_of_plasmon_and_onset": "along c", "lowest_plasmon_eV": 19.14, "interband_onset_eV": null, "reflectance_percent": {"450 nm": 45, "550 nm": 46, "633 nm": 51, "650 nm": 51}, "permittivity_at_633_nm": {"ε1": 4.3, "ε2": 15}, "interband_ε2": {"0.5 eV": 25, "0.75 eV": 25, "1 eV": 27, "1.25 eV": 22, "1.5 eV": 17, "2 eV": 15, "3 eV": 11, "5 eV": 9.3}, "colour_CIELAB": {"L*": 74, "a*": 3, "b*": 3, "C*": 4}, "sunlight_absorbed_by_an_opaque_piece_percent": 47, "daylight_through_a_10_nm_film_percent": 30, "width_of_hyperbolic_range_eV": 0.0, "absorption_of_a_small_sphere_in_water_um2_per_um3": {"400 to 700 nm": 17, "700 to 1350 nm": 5.6}, "mean_interband_ε2_from_800_to_2500_nm": 24}, "ground_state": {"method": "r²SCAN", "program": "dft", "energy_above_hull_meV_per_atom": 0, "magnetic_order": "none"}, "notes_on_the_results": {"notes": ["The free electrons' plasma energy is 4.51 eV (3.9 across c and 5.5 along c). The plasmon is given for light polarised along c, where the crystal conducts best. That polarisation's ε₁ first rises through zero at 2.60 eV, but with an ε₂ of 7.1 that is too damped to count as a plasmon. The lowest zero that is sharp, or has little loss, is the plasmon at 19.14 eV.", "For light polarised along c, the ε₂ of the transitions between bands is already over 1 at 0.3 eV, the lowest energy that is looked at, so no onset is given. A clear window, in which it stays under 1 just above the plasmon, is looked for only where the plasmon lies under 5 eV.", "At 633 nm, by axis, ε is 9.6 + 18i across c and −6.3 + 9.5i along c. Depending on the polarisation, it reflects 47% across c and 59% along c, a contrast of 12 points.", "The absorption of a small sphere of it in water has no strong, clear peak between 0.5 and 5 eV, but rises to 46 μm² per μm³ by 5 eV. The sphere's plasmon needs ε₁ near −3.5 and a small ε₂.", "From 0.81 eV to 2.60 eV, ε₁ is negative for one polarisation and positive for another, and that is the widest of several such stretches. But to count as hyperbolic it has to be larger in size than ε₂ in both, and no such range is 0.05 eV wide. Within that stretch it comes nearest at 1.80 eV, where ε is 9.6 + 17i across c and −8.4 + 12i along c."]}, "run_times": {"this_property": ["r²SCAN single point with independent-particle optics (5 atoms, 864 k-points, 40 empty bands, k·p interpolation between the k-points): 3.6 min on 4 vCPUs (AMD EPYC)."]}}